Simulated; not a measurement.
{"material": "amorphous SiO₂/largely crystalline HfO₂ with an oxide layer of 50% Ra and 50% Th", "family": "dipole layers between amorphous silica and largely crystalline hafnia", "design": {"dopant": "Ra", "codopant": "Th", "share": 50}, "added_cations_1e14_per_cm2": {"Ra": 3.63, "Th": 3.63}, "method": "Learned potentials made this structure. NEP89 quenched the two films, and PET-MAD relaxed them, and then, with every mass set to 25 u, melted the middle of the stack at 5000 K, held it at 3200 K for 4.5 ps, cooled it to 1400 K in 9 ps and then to 100 K, and relaxed it. r²SCAN at 500 eV (PAW, Γ point, dipole correction) then relaxed it for up to 12 steps, towards 0.12 eV/Å. Atoms tagged 0 stayed where the potentials put them, and those tagged 2 moved as one body. The undoped stacks' and crystalline oxides' values were calculated beforehand in the DFT code, with the same PAW files. A threshold shift is the vacuum step of a blank, which is the same stack with a layer of HfO₂, less this stack's.", "check_against_measurements": "This method missed its check: for six elements, differences between mean shifts were 0.32 V off, where 0.25 was allowed and predicting no change gives 0.44. That supports a large change's direction, and not its size. The other quantities are unchecked. No measured shift was compared for Ra. No measured shift was compared for Th.", "limits": "There is no silicon channel, gate metal or fixed charge, and the layer was put at the interface by hand. The potentials have no explicit long-range electrostatics. PET-MAD's energies favour large dipoles more than r²SCAN's do, so it probably exaggerates differences between layers. The slab's free faces can set its gap. The melt's height is fixed by an assumed volume for each oxide, which the added thickness mostly repeats.", "note": "This is one small glass. Its step scatters from glass to glass by 0.6 to 1.2 V, depending on the layer, so only the mean of many is a prediction. A state's shares are as the DFT code divides it among the atoms, and another division would give other shares.", "zero_of_the_shifts": "The blank only adds HfO₂ to HfO₂, which should shift nothing, yet its vacuum step lies 0.26 ± 0.05 V from that of the stack with no layer, for an unknown cause. So the zero of these shifts is unsure by about that much, and those from the blank were mostly more negative than the measured ones.", "threshold_shift_of_all_cells_V": {"mean": -0.759, "standard_error": 0.076, "cells": 128, "mean_from_the_stack_with_no_layer": -0.494}, "r2SCAN": {"vacuum_step_hafnia_less_silica_eV": -0.425, "slab_gap_eV": 3.042, "highest_filled_state_shares": {"O": 0.93, "Si": 0.0, "Hf": 0.02, "Ra": 0.02, "Th": 0.03}, "lowest_empty_state_shares": {"O": 0.49, "Si": 0.5, "Hf": 0.0, "Ra": 0.0, "Th": 0.0}, "threshold_shift_V": -0.322, "largest_force_left_eV_per_angstrom": 0.083, "dopants": {"Ra": {"effective_coordination_number": 6.03, "oxygen_bond_angstrom": 2.823, "share_of_its_oxygens_on_Si": 0.29, "share_of_its_oxygens_on_Hf": 0.83}, "Th": {"effective_coordination_number": 5.56, "oxygen_bond_angstrom": 2.322, "share_of_its_oxygens_on_Si": 0.5, "share_of_its_oxygens_on_Hf": 0.54}}, "Si_O_Si_bridges": 39, "oxygens_on_one_Si": 16, "O_O_bonds": 0}, "structure_from_the_learned_potentials": {"cell_angstrom": [10.5, 10.5, 30.0], "elements": "O Si Si O Si Si O O O O O O O O Si Si O Si O O Si O Si O O O O O O O O O Si Si Si Si O Si O O O O O O O O O Si Si Si O O Si O Si Si Si O O Si O Si O O O O O O O O Si O O O O Hf O Hf Hf O O Hf O O Hf O O O O O O O O O Hf O O O O Hf Hf O Hf Hf Hf O O Hf O Hf O O Hf Hf Hf O Hf O Hf Hf O Hf O O O O O O O O O O O O Hf O O Hf O O Hf Hf O O O O Ra Th O O O O O Th O Ra Th Ra O O Ra Th O O", "tags": "00111101010010011110101010000111100000111001111110000100010111100000100121211221211121122222111212121221122221222221121211111112212111122221121211111111111111111111", "positions_angstrom": [[3.792, 8.636, 7.74], [7.759, 6.128, 6.006], [9.311, 1.068, 9.312], [2.522, 9.411, 19.006], [10.435, 8.796, 8.942], [2.288, 8.987, 11.024], [2.529, 9.743, 5.81], [4.222, 5.068, 9.92], [0.84, 8.974, 7.614], [9.686, 7.417, 8.924], [9.82, 1.981, 8.142], [0.315, 0.647, 6.122], [0.908, 9.175, 10.181], [5.934, 2.507, 5.716], [5.158, 8.145, 8.481], [5.968, 4.274, 15.012], [9.371, 4.929, 12.778], [3.176, 1.125, 9.155], [3.669, 3.007, 12.203], [5.305, 6.587, 8.098], [10.098, 1.588, 12.228], [7.894, 6.068, 7.618], [2.499, 6.126, 11.947], [7.062, 10.428, 5.67], [6.398, 2.863, 9.988], [6.581, 5.103, 5.558], [7.075, 1.338, 7.868], [5.059, 8.904, 5.433], [7.426, 7.683, 5.598], [5.214, 8.384, 10.058], [2.041, 9.353, 12.531], [4.402, 4.317, 15.536], [8.653, 5.909, 11.67], [0.003, 4.905, 6.145], [1.467, 10.311, 6.895], [2.9, 5.617, 5.94], [6.392, 8.9, 7.738], [5.436, 4.038, 6.024], [1.881, 4.732, 11.3], [2.666, 7.401, 10.878], [6.162, 0.312, 10.191], [0.161, 3.307, 5.992], [8.515, 2.015, 5.819], [3.86, 5.831, 12.808], [9.254, 1.694, 10.738], [1.031, 2.252, 11.916], [2.598, 2.385, 9.935], [9.779, 3.931, 13.998], [6.069, 1.576, 9.154], [7.073, 1.446, 6.25], [10.377, 5.223, 7.744], [4.625, 1.343, 8.448], [3.629, 8.592, 6.104], [8.898, 5.309, 10.098], [6.535, 8.962, 6.099], [9.963, 1.967, 6.522], [4.356, 5.309, 8.363], [10.017, 0.048, 12.594], [9.2, 5.596, 5.424], [2.308, 3.136, 11.395], [3.404, 10.215, 10.265], [5.125, 9.784, 10.875], [9.297, 10.023, 9.026], [1.372, 5.433, 5.472], [4.016, 4.548, 5.352], [2.956, 5.472, 7.565], [5.168, 4.098, 7.639], [2.117, 0.875, 7.969], [9.402, 2.423, 13.422], [3.246, 7.139, 5.532], [9.157, 5.873, 8.597], [9.008, 4.114, 15.403], [4.249, 7.47, 24.648], [10.137, 1.396, 19.692], [0.752, 10.285, 24.603], [6.122, 1.84, 20.508], [1.184, 9.414, 16.395], [0.751, 3.665, 23.113], [4.252, 8.916, 23.126], [6.266, 3.683, 13.596], [6.003, 5.08, 22.631], [2.422, 7.681, 20.309], [5.609, 2.18, 18.571], [0.543, 3.593, 21.063], [4.25, 3.664, 23.115], [2.327, 1.886, 19.614], [3.459, 7.326, 15.502], [6.003, 10.33, 22.641], [0.75, 5.03, 24.588], [7.748, 10.284, 24.602], [7.753, 5.031, 24.588], [2.501, 5.078, 22.632], [7.546, 3.472, 20.882], [3.92, 8.833, 21.063], [9.918, 8.44, 16.809], [7.748, 2.226, 24.644], [9.227, 10.028, 17.861], [7.748, 7.471, 24.646], [7.521, 0.572, 19.878], [6.0, 6.326, 24.218], [9.47, 10.048, 19.944], [4.249, 2.224, 24.646], [0.751, 8.918, 23.128], [9.225, 6.888, 20.785], [4.985, 3.754, 17.587], [2.501, 2.55, 22.83], [9.501, 7.804, 22.836], [7.751, 8.917, 23.127], [9.499, 10.33, 22.646], [2.868, 8.483, 17.067], [6.0, 7.803, 22.835], [2.5, 10.331, 22.643], [9.5, 6.325, 24.218], [9.499, 1.083, 24.227], [2.5, 6.326, 24.218], [0.877, 9.179, 20.991], [0.339, 6.076, 18.344], [0.751, 2.226, 24.642], [9.398, 3.3, 19.839], [6.0, 1.079, 24.225], [1.458, 6.606, 13.147], [8.034, 4.848, 16.987], [0.603, 4.11, 18.456], [8.248, 8.774, 20.962], [9.169, 5.349, 19.463], [9.01, 6.547, 17.16], [2.354, 6.938, 18.416], [9.5, 2.551, 22.832], [4.255, 10.282, 24.6], [9.1, 8.74, 15.077], [4.252, 5.03, 24.588], [4.094, 6.224, 20.359], [4.576, 0.698, 20.588], [3.11, 4.023, 17.886], [2.702, 0.205, 20.548], [9.501, 5.078, 22.63], [5.999, 2.551, 22.832], [7.749, 3.666, 23.113], [2.501, 7.804, 22.836], [4.635, 3.562, 20.907], [5.827, 5.261, 20.516], [2.5, 1.081, 24.226], [6.19, 5.073, 18.441], [0.751, 7.471, 24.647], [7.057, 5.928, 11.892], [4.627, 9.31, 17.083], [7.291, 0.937, 16.824], [0.028, 8.543, 13.326], [7.275, 6.527, 20.719], [0.855, 3.984, 14.419], [9.931, 7.94, 19.096], [9.29, 7.387, 11.912], [5.089, 9.626, 12.406], [2.441, 4.127, 20.096], [0.858, 6.728, 16.393], [1.048, 1.758, 17.251], [2.356, 5.507, 15.067], [5.695, 7.823, 14.124], [8.572, 3.13, 17.987], [6.694, 5.64, 15.522], [5.93, 8.761, 19.434], [5.496, 4.26, 11.568], [0.916, 6.287, 20.466], [6.508, 3.272, 16.218]]}, "structure_after_r2SCAN": {"cell_angstrom": [10.5, 10.5, 30.0], "elements": "O Si Si O Si Si O O O O O O O O Si Si O Si O O Si O Si O O O O O O O O O Si Si Si Si O Si O O O O O O O O O Si Si Si O O Si O Si Si Si O O Si O Si O O O O O O O O Si O O O O Hf O Hf Hf O O Hf O O Hf O O O O O O O O O Hf O O O O Hf Hf O Hf Hf Hf O O Hf O Hf O O Hf Hf Hf O Hf O Hf Hf O Hf O O O O O O O O O O O O Hf O O Hf O O Hf Hf O O O O Ra Th O O O O O Th O Ra Th Ra O O Ra Th O O", "tags": "00111101010010011110101010000111100000111001111110000100010111100000100121211221211121122222111212121221122221222221121211111112212111122221121211111111111111111111", "positions_angstrom": [[3.792, 8.636, 7.74], [7.759, 6.128, 6.006], [9.099, 1.033, 9.178], [2.097, 9.371, 18.528], [10.389, 8.817, 8.913], [2.22, 9.024, 10.971], [2.529, 9.743, 5.81], [4.144, 5.088, 9.896], [0.84, 8.974, 7.614], [9.694, 7.411, 8.899], [9.82, 1.981, 8.142], [0.315, 0.647, 6.122], [0.838, 9.272, 10.142], [5.934, 2.507, 5.716], [5.158, 8.145, 8.481], [5.95, 4.024, 14.738], [9.243, 4.974, 12.749], [3.169, 1.14, 9.147], [3.483, 3.031, 12.209], [5.305, 6.587, 8.098], [9.957, 1.56, 12.06], [7.894, 6.068, 7.618], [2.431, 6.145, 11.815], [7.062, 10.428, 5.67], [6.355, 2.925, 9.926], [6.581, 5.103, 5.558], [7.075, 1.338, 7.868], [5.059, 8.904, 5.433], [7.426, 7.683, 5.598], [5.209, 8.42, 10.048], [1.996, 9.368, 12.479], [4.333, 4.069, 15.08], [8.547, 5.939, 11.626], [0.003, 4.905, 6.145], [1.467, 10.311, 6.895], [2.9, 5.617, 5.94], [6.392, 8.9, 7.738], [5.436, 4.038, 6.024], [1.79, 4.761, 11.157], [2.589, 7.443, 10.759], [6.15, 0.34, 10.189], [0.161, 3.307, 5.992], [8.515, 2.015, 5.819], [3.814, 5.838, 12.622], [9.026, 1.586, 10.632], [0.858, 2.263, 11.655], [2.642, 2.442, 9.876], [9.649, 3.879, 13.87], [6.042, 1.601, 9.165], [7.073, 1.446, 6.25], [10.377, 5.223, 7.744], [4.625, 1.343, 8.448], [3.629, 8.592, 6.104], [8.847, 5.313, 10.076], [6.535, 8.962, 6.099], [9.963, 1.967, 6.522], [4.356, 5.309, 8.363], [9.982, 0.043, 12.512], [9.2, 5.596, 5.424], [2.179, 3.162, 11.31], [3.384, 10.242, 10.24], [5.101, 9.815, 10.875], [9.21, 9.992, 8.868], [1.372, 5.433, 5.472], [4.016, 4.548, 5.352], [2.956, 5.472, 7.565], [5.168, 4.098, 7.639], [2.117, 0.875, 7.969], [9.246, 2.423, 13.211], [3.246, 7.139, 5.532], [9.157, 5.873, 8.597], [8.932, 3.952, 15.307], [3.82, 7.365, 24.188], [9.813, 1.234, 19.544], [0.322, 10.179, 24.144], [5.656, 1.697, 20.094], [0.809, 9.312, 15.744], [0.322, 3.559, 22.654], [3.822, 8.811, 22.666], [6.35, 3.421, 13.348], [5.574, 4.974, 22.172], [2.007, 7.607, 19.853], [5.135, 2.008, 18.181], [0.18, 3.546, 20.607], [3.821, 3.558, 22.656], [1.934, 1.839, 19.021], [3.333, 7.168, 15.343], [5.574, 10.224, 22.182], [0.321, 4.924, 24.129], [7.319, 10.178, 24.143], [7.324, 4.926, 24.129], [2.072, 4.973, 22.173], [7.111, 3.323, 20.479], [3.447, 8.779, 20.626], [9.557, 8.37, 16.448], [7.319, 2.121, 24.184], [8.933, 10.018, 17.466], [7.319, 7.365, 24.187], [7.091, 0.446, 19.474], [5.571, 6.221, 23.759], [9.02, 9.95, 19.539], [3.82, 2.119, 24.187], [0.322, 8.812, 22.669], [8.83, 6.753, 20.315], [4.7, 3.598, 17.143], [2.072, 2.444, 22.371], [9.072, 7.698, 22.377], [7.321, 8.812, 22.668], [9.07, 10.224, 22.187], [2.54, 8.501, 16.622], [5.571, 7.698, 22.376], [2.071, 10.225, 22.184], [9.071, 6.219, 23.759], [9.07, 0.977, 23.768], [2.071, 6.22, 23.759], [0.46, 9.059, 20.539], [0.003, 6.018, 17.858], [0.321, 2.121, 24.183], [8.974, 3.097, 19.58], [5.571, 0.973, 23.766], [1.395, 6.598, 13.004], [7.822, 4.641, 16.844], [0.349, 4.101, 17.91], [7.826, 8.629, 20.538], [8.771, 5.159, 18.944], [8.719, 6.441, 16.731], [1.974, 6.926, 17.957], [9.07, 2.446, 22.373], [3.825, 10.177, 24.14], [8.648, 8.697, 14.79], [3.822, 4.924, 24.129], [3.711, 6.166, 19.884], [4.052, 0.665, 20.252], [2.871, 4.213, 17.29], [2.184, 0.167, 20.055], [9.072, 4.973, 22.171], [5.57, 2.445, 22.372], [7.32, 3.56, 22.654], [2.072, 7.699, 22.376], [4.214, 3.481, 20.45], [5.401, 5.166, 20.08], [2.071, 0.975, 23.766], [5.889, 4.867, 18.077], [0.321, 7.365, 24.188], [6.941, 5.935, 11.82], [4.308, 9.332, 16.7], [6.667, 0.536, 16.483], [-0.016, 8.528, 13.288], [6.904, 6.362, 20.292], [0.738, 3.864, 14.232], [9.491, 7.836, 18.668], [9.204, 7.403, 11.834], [5.083, 9.683, 12.404], [2.046, 4.006, 19.53], [0.552, 6.731, 15.932], [0.266, 1.714, 16.722], [2.261, 5.35, 14.95], [5.696, 7.666, 13.953], [8.346, 2.833, 17.732], [6.575, 5.42, 15.265], [5.489, 8.643, 19.152], [5.362, 4.244, 11.546], [0.512, 6.197, 19.983], [6.387, 3.054, 15.989]]}, "run_times": ["melt and quench of 2 cells with the learned potential PET-MAD, 64 runs (164 atoms): 2,146 to 8,077 s each on 4 vCPUs (AMD EPYC, Intel Xeon).", "r²SCAN relaxation, 128 runs (164 atoms): 296 to 2,464 s each on 16 vCPUs (AMD EPYC, Intel Xeon).", "HSE06 single point, 4 runs (164 atoms): 992 to 1,272 s each on 16 vCPUs (Intel Xeon)."]}